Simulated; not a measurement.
{"formula": "La2Ru3Si5", "space_group": "Ibam", "property": "optical response and colour of a metal", "method": {"name": "r²SCAN", "program": "dft", "known_error": "In our tests on 21 metals, its reflectance near 633 nm missed the measured one by 4 percentage points in the median, but by 19 to 28 in copper, TiN and AuAl₂, and in an earlier test by 38 in VN."}, "notes": ["The spectrum is that of independent particles, without local fields or spin–orbit coupling. The free electrons' damping isn't calculated, but taken as 0.1 eV. The transitions between bands are smeared by 0.1 eV, and their lifetimes, which would smooth peaks and dips, are left out.", "A reflectance is a flat surface's at normal incidence, and the colour is that of its mirror reflection in daylight. They and ε are means over polarisations. The film is free-standing and has that mean ε, and the sunlight is AM1.5G. The sphere is far smaller than the wavelength, and a value for a range is a mean over photon energy.", "r²SCAN misplaces the f levels of La, so the transitions from or to them are unreliable.", "The lowest plasmon is taken as the first energy at which ε₁ rises through zero with an ε₂ under 2, or under 5 if that zero is sharp. The strongest peak of energy loss can lie far higher. Over 8 eV ε₁ often grazes zero, so the plasmon can be many eV wide, and another zero could have counted. Its energy hasn't been tested against measurement."], "values": {"unscreened_plasma_energy_of_free_electrons_eV": 1.81, "least_unscreened_plasma_energy_over_polarisations_eV": 1.43, "polarisation_of_plasmon_and_onset": "along c", "lowest_plasmon_eV": 16.22, "interband_onset_eV": null, "reflectance_percent": {"450 nm": 41, "550 nm": 45, "633 nm": 46, "650 nm": 46}, "permittivity_at_633_nm": {"ε1": 6.6, "ε2": 17}, "interband_ε2": {"0.5 eV": 42, "0.75 eV": 33, "1 eV": 27, "1.25 eV": 23, "1.5 eV": 22, "2 eV": 17, "3 eV": 13, "5 eV": 11}, "colour_CIELAB": {"L*": 73, "a*": 0, "b*": 4, "C*": 4}, "sunlight_absorbed_by_an_opaque_piece_percent": 51, "daylight_through_a_10_nm_film_percent": 28, "width_of_hyperbolic_range_eV": 0.0, "absorption_of_a_small_sphere_in_water_um2_per_um3": {"400 to 700 nm": 13, "700 to 1350 nm": 5.2}, "mean_interband_ε2_from_800_to_2500_nm": 29}, "structure": {"cell": {"a": 9.852, "b": 12.274, "c": 5.763}, "sites": [["La", "8j", 0.2316, 0.3666, 0], ["Ru", "4a", 0, 0, 0.25], ["Ru", "8j", 0.0951, 0.6442, 0], ["Si", "4b", 0.5, 0, 0.25], ["Si", "8g", 0, 0.2115, 0.25], ["Si", "8j", 0.1598, 0.0982, 0]], "relaxed_in": "r²SCAN", "starting_structure": "a guess, made by putting other elements into another crystal's structure, and relaxing or resizing it with learned potentials"}, "ground_state": {"method": "r²SCAN", "program": "dft", "energy_above_hull_meV_per_atom": 39, "magnetic_order": "none"}, "notes_on_the_results": {"notes": ["The free electrons' plasma energy is 1.81 eV (1.7 along a, 1.4 along b and 2.2 along c). The plasmon is given for light polarised along c, where the crystal conducts best. That polarisation's ε₁ first rises through zero at 0.54 eV, but with an ε₂ of 40 that is too damped to count as a plasmon. The lowest zero that is sharp, or has little loss, is the plasmon at 16.22 eV.", "For light polarised along c, the ε₂ of the transitions between bands is already over 1 at 0.3 eV, the lowest energy that is looked at, so no onset is given. A clear window, in which it stays under 1 just above the plasmon, is looked for only where the plasmon lies under 5 eV.", "At 633 nm, depending on the polarisation, it reflects 48% along a, 48% along b and 43% along c, a contrast of 4 points by the unrounded values.", "The absorption of a small sphere of it in water has no strong, clear peak between 0.5 and 5 eV, but rises to 42 μm² per μm³ by 5 eV. The sphere's plasmon needs ε₁ near −3.5 and a small ε₂.", "From 5.05 eV to 5.97 eV, ε₁ is negative for one polarisation and positive for another, and that is the widest of several such stretches. But to count as hyperbolic it has to be larger in size than ε₂ in both, and no such range is 0.05 eV wide. Within that stretch it comes nearest at 5.72 eV, where ε is 0.98 + 10i along a, −0.78 + 9.9i along b and 0.19 + 9.2i along c.", "The remaining notes are on the crystal's structure and ground state.", "The crystal lies 39 meV per atom above another structure of this formula, one built by analogy with a form of Sm₂Ru₃Si₅, in space group P4/mnc."]}, "run_times": {"this_property": ["r²SCAN single point with independent-particle optics (20 atoms, 192 k-points, 96-point k-mesh for the optics, 272 bands, k·p interpolation between the k-points): 66 s on 16 vCPUs (Intel Xeon)."]}}